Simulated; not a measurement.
{"formula": "Rb2HgMnBr6", "space_group": "C2/m", "property": "Bader charges", "method": {"name": "r²SCAN+U+rVV10 (U = 1.7 eV on Mn), with Bader's analysis of the density", "program": "our DFT code", "known_error": "In our tests on over 100 crystals, our DFT code's and VASP's mean charges of an element differed by 0.01 e in the median, and by about 0.3 e at most, in perchlorates, where our DFT code's match a calculation with all the electrons."}, "notes": ["Sites are numbered by element in the order of the structure's list, and are given only where an element's atoms differ by 0.05 e or more.", "A Bader charge is not an oxidation state: in a salt it's usually smaller, and in an alloy it also counts how the atoms share the space.", "Our own script averages the atoms' charges, and gives any maximum of the density on a bond between two like atoms of a non-metal or metalloid to those atoms.", "The values leave out spin–orbit coupling.", "The remaining notes are on the crystal's structure and ground state.", "The crystal's structure is within 0.1 Å of space group I4/m.", "In our tests on five chlorides and bromides, the gap in r²SCAN with a U was up to 1.5 eV too narrow.", "r²SCAN+U+rVV10 can choose the wrong magnetic order, or give one to a crystal that really has none."], "structure": {"cell": {"a": 10.512, "b": 11.259, "c": 7.44, "beta": 134.82}, "sites": [["Rb", "4g", 0, 0.25, 0], ["Hg", "2c", 0, 0, 0.5], ["Mn", "2d", 0, 0.5, 0.5], ["Br", "4h", 0, 0.2608, 0.5], ["Br", "4i", 0.1947, 0, 0.3825], ["Br", "4i", 0.3133, 0, 0.0097]], "relaxed_in": "r²SCAN+U+rVV10 (U = 1.7 eV on Mn)", "starting_structure": "a calculated one from the Alexandria database"}, "values": {"mean_charges_e": {"Rb": 0.87, "Hg": 0.78, "Mn": 1.36, "Br": -0.64}, "charges_of_unlike_sites_e": {"Br1": -0.7, "Br2": -0.61, "Br3": -0.62}, "mean_basin_volumes_Å3": {"Rb": 29.3, "Hg": 20.9, "Mn": 12.1, "Br": 36.8}}, "ground_state": {"method": "r²SCAN+U+rVV10", "program": "our DFT code", "energy_above_hull_meV_per_atom": 30, "magnetic_order": "antiferromagnetic"}, "notes_on_the_results": {"notes": ["The remaining notes are on the crystal's structure and ground state.", "The crystal's relaxation began in space group P-1 with 10 atoms in the primitive cell, and ended within 0.03 Å of the higher symmetry of space group C2/m."]}, "run_times": {"this_property": ["Our DFT code, r²SCAN+U+rVV10 single point with Bader charges (20 atoms, 72 k-points, spin-polarised): 32 s on 16 vCPUs (AMD EPYC)."]}}